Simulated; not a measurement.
{"formula": "Ba2CaSi4B2O14", "space_group": "I-42m", "property": "effective masses", "method": {"name": "r²SCAN without spin–orbit coupling or phonons, as the bare bands' conductivity masses, averaged over each edge's carriers at 300 K", "program": "The DFT code and BoltzTraP2 26.3.1", "known_error": "We have no test on bands as narrow as its holes', whose masses depend strongly on the functional, and whose real carriers often hop as small polarons, while in our tests the electrons' masses of 12 semiconductors were 8% off HSE06's."}, "notes": ["A carrier's mass is the harmonic mean over directions.", "The distance to the next band is the least at one k-point, among the states within 0.1 eV of the edge.", "A density-of-states mass gives the effective density of states at 300 K, and can lie under the conductivity mass where a band isn't parabolic.", "Values are capped at 50 mₑ. A heavier mass is only rough, and the interpolation's noise can make it far too light.", "Coordinates of k are in the reciprocal axes of the conventional cell.", "The remaining notes are on the crystal's structure and ground state.", "The gap in r²SCAN is typically 20 to 30% too narrow, by our tests."], "structure": {"cell": {"a": 10.947, "c": 10.296}, "sites": [["Ba", "8i", 0.2048, 0.2048, 0.4991], ["Ca", "4e", 0, 0, 0.2553], ["Si", "16j", 0.0146, 0.2987, 0.7636], ["B", "8f", 0.167, 0, 0], ["O", "8i", 0.0937, 0.0937, 0.0664], ["O", "16j", 0.0029, 0.1969, 0.3455], ["O", "16j", 0.0604, 0.2462, 0.9023], ["O", "16j", 0.1107, 0.3765, 0.2116]], "relaxed_in": "r²SCAN", "starting_structure": "a measured one from the Crystallography Open Database"}, "values": {"electron_mass_mₑ": 0.56, "electron_masses_by_direction_mₑ": {"in the ab plane": 0.58, "along c": 0.53}, "electron_density_of_states_mass_mₑ": 0.55, "effective_density_of_conduction_states_at_300_K_per_cm3": 1e+19, "conduction_bottom_at": "Γ", "distance_to_the_next_conduction_band_eV": 0.7, "hole_mass_mₑ": "over 50", "hole_masses_by_direction_mₑ": {"in the ab plane": "over 50", "along c": "over 50"}, "hole_density_of_states_mass_mₑ": 20, "effective_density_of_valence_states_at_300_K_per_cm3": 2.2e+21, "valence_top_at": "near k = (0.59, 0, 0)", "distance_to_the_next_valence_band_eV": 0.05}, "ground_state": {"method": "r²SCAN", "program": "dft", "energy_above_hull_meV_per_atom": 0, "magnetic_order": "none"}, "notes_on_the_results": {"notes": ["Holes, whose edge lies at a point near k = (0.59, 0, 0): 72 mₑ in the ab plane and 92 along c, with a harmonic mean of 78. Their density-of-states mass, with all bands and valleys, is 20.0 mₑ. At the edge's own wavevector, the next band lies 0.09 eV lower. Among the states within 0.1 eV of the edge, that vertical distance falls to about 0.05 eV."]}, "run_times": {"this_property": ["r²SCAN single point with band energies, 5 runs (46 atoms, 3×3×3 k-mesh): from 23 s (bands at 17 k-points) to 4.4 min (bands at 320 k-points) on 16 vCPUs, summing to 9.0 min.", "BoltzTraP2, band interpolation and Boltzmann transport (46 atoms, 11 bands, 114 irreducible k-points): 5 s on 4 vCPUs (AMD EPYC).", "Together these used 2.4 vCPU-hours."]}}